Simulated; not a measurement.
{"formula": "C10H13Cl3N4Ni", "space_group": "Cc", "property": "refractive index and optical absorption", "method": {"name": "r²SCAN+rVV10 by independent particles, moved to HSE06's gap, without excitons, local fields, phonons or spin–orbit coupling", "program": "dft", "known_error": "We have no test on magnets, and in our tests on 54 other crystals with direct gaps over 1.2 eV, it missed the refractive index measured below the gap by 3% on average."}, "notes": ["In a magnet one shift for all transitions is crude, and those within an ion's own shell, which colour many such crystals, are missing.", "The onsets share the error of HSE06's gap. In our tests on 44 magnetic insulators of 3d metals, HSE06 missed the measured gap, mostly an edge of absorption, by 0.7 eV on average, and was usually too wide.", "Coordinates of k are in the reciprocal axes of the conventional cell.", "The remaining notes are on the crystal's structure and ground state.", "Without a U, the gap in r²SCAN+rVV10 of a compound with moments on an open d shell can be several times too narrow.", "r²SCAN+rVV10 can choose the wrong magnetic order, or give one to a crystal that really has none."], "caution": "The crystal's structure or ground state is in some doubt; see the notes after the results.", "structure": {"cell": {"a": 12.698, "b": 8.04, "c": 13.63, "beta": 105.13}, "sites": [["Ni", "4a", -0.0009, 0.1767, -0.0067], ["C", "4a", 0.006, 0.4557, 0.1204], ["C", "4a", 0.026, 0.442, 0.7039], ["C", "4a", 0.0496, 0.2171, 0.2196], ["C", "4a", 0.0606, 0.4851, 0.3001], ["C", "4a", 0.0718, 0.3156, 0.3083], ["C", "4a", 0.2407, 0.2189, 0.5939], ["C", "4a", 0.2483, 0.3881, 0.5862], ["C", "4a", 0.2692, 0.1403, 0.6893], ["C", "4a", 0.2845, 0.4847, 0.6747], ["C", "4a", 0.3049, 0.2361, 0.774], ["N", "4a", 0.0182, 0.2884, 0.1264], ["N", "4a", 0.058, 0.0504, 0.2267], ["N", "4a", 0.2949, 0.351, 0.1737], ["N", "4a", 0.3112, 0.4035, 0.7653], ["H", "4a", 0.0145, 0.3092, 0.6936], ["H", "4a", 0.0421, 0.0198, 0.6629], ["H", "4a", 0.0778, 0.4378, 0.8675], ["H", "4a", 0.0931, 0.0027, 0.7945], ["H", "4a", 0.0957, 0.2537, 0.3813], ["H", "4a", 0.2143, 0.1436, 0.5262], ["H", "4a", 0.2297, 0.4511, 0.5135], ["H", "4a", 0.2645, 0.007, 0.6966], ["H", "4a", 0.2714, 0.2902, 0.1063], ["H", "4a", 0.3179, 0.2857, 0.2398], ["H", "4a", 0.3299, 0.1882, 0.8507], ["H", "4a", 0.3402, 0.469, 0.8309], ["H", "4a", 0.4785, -0.006, 0.5441], ["Cl", "4a", 0.1647, 0.1614, 0.9633], ["Cl", "4a", 0.3537, 0.1911, 0.3941], ["Cl", "4a", 0.4532, 0.4073, -0.0002]], "relaxed_in": "r²SCAN+rVV10", "starting_structure": "a measured one from the Crystallography Open Database"}, "values": {"refractive_index_at_long_wavelengths": 1.75, "electronic_permittivity": 3.05, "refractive_index_at_589_nm": 1.79, "refractive_index_at_589_nm_by_polarisation": {"at 6° from a": 1.61, "nearly perpendicular to the ab plane": 1.82, "along b": 1.92}, "birefringence_at_long_wavelengths": 0.281, "birefringence_at_589_nm": 0.307, "abbe_number": 26, "onset_of_direct_absorption_at_1_per_μm_eV": 3.44, "onset_above_band_gap_eV": 0.34, "onset_of_direct_absorption_at_10_per_μm_eV": 4.67, "direct_absorption_at_589_nm_per_μm": 0, "efficiency_of_an_ideal_solar_cell_0.5_μm_thick_by_direct_absorption_percent": 1.4}, "ground_state": {"method": "r²SCAN+rVV10", "program": "dft", "energy_above_hull_meV_per_atom": 180, "magnetic_order": "ferromagnetic", "kind_of_order_is_decided_in_this_method": false}, "notes_on_the_results": {"notes": ["Every transition is moved up by 1.52 eV, which makes the least direct gap 3.10 eV, as in HSE06. That is also its band gap.", "The transition across r²SCAN+rVV10's least direct gap, at the zone-boundary point k = (0.5, 0.5, 0), is forbidden or nearly so: its Kane energy 2|p|²/m is under 0.01 eV. The first transition at that point whose mean Kane energy is 1 eV or more lies 2.18 eV higher.", "Direct absorption that is under 1 per μm, but can still matter in a thick piece, begins at the least direct gap of 3.10 eV.", "Some polarisation reaches 1 per μm at 3.25 eV, and at 3.47 eV all of them do, a spread of 0.22 eV. The first polarisation lies at 28° from a and the last at 28° from c, 76° apart. In between, the strongest absorption falls back to 0.46 per μm, at 3.37 eV.", "Up to 10 eV, the mean ε₂, smoothed by 0.1 eV, has peaks of 0.93 at 4.8 eV, 3.3 at 5.3 eV, 3.4 at 6.3 eV and 2.1 at 8.0 eV.", "Sunlight (AM1.5G) offers 1.3 mA/cm² above the band gap of 3.10 eV, of which a film 500 nm thick on a mirror, with no reflection at its front, absorbs 0.5. With only the radiative loss of a perfect absorber with that gap, a film's efficiency would be 1.4%.", "The remaining notes are on the crystal's structure and ground state.", "The magnetic order is undecided, since the lowest states are too close to rank with confidence. The spins lie 7.4 Å or more apart and hardly couple, so they would be paramagnetic at all but the lowest temperatures."]}, "run_times": {"this_property": ["HSE06 single point with band energies (62 atoms, 15 k-points, bands at 5 k-points, spin-polarised): 2.5 min on 32 vCPUs (Intel Xeon).", "r²SCAN+rVV10 single point with independent-particle optics (62 atoms, 64 k-points, 281 bands, k·p interpolation between the k-points, spin-polarised): 4.3 min on 16 vCPUs (Intel Xeon).", "r²SCAN+rVV10 single point with independent-particle optics (62 atoms, 64 k-points, 1 k-point for the optics, 92 empty bands, spin-polarised): 6.7 min on 16 vCPUs (Intel Xeon).", "Together these used 4.2 vCPU-hours."]}}